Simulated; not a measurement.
{"formula": "BeBr2", "space_group": "Ibam", "property": "relaxed structure and ground state", "method": {"name": "BEEF-vdW", "program": "VASP 6.6.1", "in_general": "The crystal is relaxed with density functional theory in VASP, a plane-wave PAW code, using BEEF-vdW, a nonlocal van der Waals functional that was trained on molecules, solids and surfaces, with spin. DFT starts from a learned potential's guess (PET-MAD or PET-OMat) where that lies near the starting structure, and from the starting structure too where the guess goes far. A few collinear magnetic orders are tried wherever a moment survives, and the relaxation keeps the starting symmetry unless such an order lowers it. All this is at 0 K, for perfectly ordered crystals, without zero-point energy, spin–orbit coupling or a Hubbard U. VASP gives the energies, forces and stresses, and our own optimiser moves the atoms and the cell, with the stress corrected for the finite cutoff."}, "structure": {"cell": {"a": 5.862, "b": 11.06, "c": 5.609}, "sites": [["Be", "4a", 0, 0, 0.25], ["Br", "8j", 0.2052, 0.1093, 0]], "relaxed_in": "BEEF-vdW", "starting_structure": "a measured one from the Crystallography Open Database", "before_relaxation": {"space_group": "Ibam", "cell": {"a": 5.569, "b": 10.405, "c": 5.543}, "sites": [["Be", "4a", 0, 0, 0.25], ["Br", "8j", 0.2142, 0.115, 0]]}}, "values": {"volume_Å3_per_atom": 30.3, "density_g_per_cm3": 3.08, "formation_energy_eV_per_atom": -1.029, "band_gap_eV": 5.23, "least_direct_gap_eV": 5.48, "magnetic_order": "none"}, "measured": ["Measured at an unlisted temperature: a = 5.569 Å, b = 10.405 Å and c = 5.543 Å (Zhurnal Neorganicheskoi Khimii 45, 1619, 2000; COD 1526850). The relaxed volume is 13.2% larger. In the measured cell, the relaxed fractional coordinates put every atom within 0.08 Å of its measured place."], "notes_on_the_results": {"notes": ["Relaxed BeBr₂: space group Ibam, 6 atoms in the primitive cell, 30.30 Å³ per atom, 3.08 g/cm³", "Neighbours: Be has 4 Br at 2.21 Å [BeBr₄ tetrahedron, angles 101 to 114°]. Br has 2 Be at 2.21 Å (79° apart). The shortest Be–Be distance is 2.80 Å.", "The strongest bonds, judged by their lengths, form chains, and the shortest contact between those is Br–Br at 4.22 Å.", "Formation energy: −1.029 eV per atom, from hcp Be (space group P6_3/mmc) and solid Br₂ (space group Cmce).", "Magnetism: no moments survive from a start with parallel spins.", "Band gap (BEEF-vdW): 5.23 eV, indirect, from a point near k = (0.53, 0, 0) to Γ. The least direct gap is 5.48 eV, at Γ. Here k is in the reciprocal axes of the conventional cell."]}, "run_times": {"this_calculation": ["VASP, BEEF-vdW single point (6 atoms, 32 k-points, spin-polarised, light settings): 37 s on 16 vCPUs (AMD EPYC).", "The learned potential PET-OMat, finite-difference Hessian to precondition DFT's relaxation, 2 runs (6 atoms): 8 to 9 s each on 4 vCPUs (AMD EPYC).", "VASP, BEEF-vdW relaxation, 2 runs (6 atoms): 79 s (32 k-points, 4 steps) and 1.9 min (128 k-points, 3 steps) on 16 vCPUs.", "VASP, BEEF-vdW single point with band energies (6 atoms, 48 k-points, bands at 88 k-points): 67 s on 16 vCPUs (Intel Xeon).", "Together these used 81 vCPU-minutes."]}}